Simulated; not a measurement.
{"formula": "IrTe2Cl", "space_group": "R3m", "property": "spin–orbit splittings at the band edges", "method": {"name": "r²SCAN with spin–orbit coupling", "program": "dft", "known_error": "In our tests on 11 semiconductors with no atom heavier than tellurium, r²SCAN's split-off energies were typically 5% under the measured ones (in Carrier and Wei, arXiv:cond-mat/0403409), while its gaps are usually too narrow, and its spin splittings have had only one test against measurement (Sakano et al., arXiv:1205.3005)."}, "notes": ["The bands, and so the gap, were made self-consistent with spin–orbit coupling, with no atom moved.", "Coordinates of k are in the reciprocal axes of the conventional cell.", "The remaining notes are on the crystal's structure and ground state.", "Without spin–orbit coupling, a narrow gap in r²SCAN+rVV10 of a compound of Sb, Te, Hg or Tl can be too wide as well as too narrow.", "With spin–orbit coupling a gap in r²SCAN+rVV10 is usually too narrow, so it needn't be nearer the real one than the gap without."], "caution": "The crystal's structure or ground state is in some doubt; see the notes after the results.", "values": {"r²SCAN_gap_without_the_coupling_eV": 0.71, "r²SCAN_gap_with_the_coupling_eV": 0.24, "valence_top_at": "zone-boundary point k = (0, 0, 1.5)", "conduction_bottom_at": "near k = (0.31, 0.31, 0)", "valence_spin_splitting_meV": 0, "valence_spin_splitting_coefficient_α_eV_Å": "under 0.05", "conduction_spin_splitting_meV": 210}, "structure": {"cell": {"a": 4.051, "c": 23.556}, "sites": [["Ir", "3a", 0, 0, 0], ["Te", "3a", 0, 0, 0.2722], ["Te", "3a", 0, 0, 0.7119], ["Cl", "3a", 0, 0, 0.8139]], "relaxed_in": "r²SCAN+rVV10", "starting_structure": "a calculated one from the Alexandria database"}, "ground_state": {"method": "r²SCAN+rVV10", "program": "dft", "energy_above_hull_meV_per_atom": 150, "magnetic_order": "none"}, "notes_on_the_results": {"notes": ["Without the coupling, neither edge is a threefold level that lies clear of the other bands, so no split-off energy is given.", "Spins at the valence edge: the band's two branches lie within 1 meV of each other. Near the zone-boundary point k = (0, 0, 1.5) they have no splitting that is linear in k, or one with a coefficient under 0.05 eV Å. The fit gives about 0.005, which is too small to be resolved here.", "Spins at the conduction edge: the band's two branches lie 212 meV apart, with their spins along [2 −2 3]. The edge is a valley away from the k-points at which time reversal makes them meet, so it has no linear coefficient. Of such points the band comes nearest to the edge at the zone-boundary point k = (0, 0.5, 1), 269 meV higher, near which its branches part by 2αk, with α of 0.57 eV Å along [1 0 0], 0.26 roughly along [1 2 0], and next to nothing at right angles to both.", "The remaining notes are on the crystal's structure and ground state.", "The crystal's relaxation moved far from the starting structure.", "The crystal's relaxation began in space group Cm with 4 atoms in the primitive cell, and ended within 0.03 Å of the higher symmetry of space group R3m.", "The crystal lies 150 meV per atom above another structure of this formula, one from our own calculations in space group Pca2_1."]}, "run_times": {"this_property": ["r²SCAN single point, 2 runs (4 atoms): 6 s (100 k-points) and 14 s (324 k-points) on 4 vCPUs (Intel Xeon).", "r²SCAN single point with band energies, 2 runs (4 atoms, 200 k-points): 13 s (bands at 28 k-points) and 33 s (bands at 309 k-points) on 4 vCPUs (Intel Xeon).", "r²SCAN+SOC single point with band energies (4 atoms, 144 k-points, with a search for the band edges over many further k-points): 18 s on 16 vCPUs (Intel Xeon).", "Together these used 9.2 vCPU-minutes."]}}